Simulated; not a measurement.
{"formula": "YbCd2Sb2", "space_group": "P-3m1", "property": "Seebeck coefficient against doping and temperature", "of": {"carriers": "electrons"}, "method": {"name": "Boltzmann equation at a constant relaxation time, on HSE06's bands with spin–orbit coupling, as our own script fitted them to its levels and r²SCAN's", "program": "The DFT code and BoltzTraP2 26.3.1", "known_error": "In our tests on five undoped semimetals at 300 K, it had the wrong sign in two, and missed the measured coefficients by 8 to 79 μV/K, while it gave another, Fe₂VAl, a false gap of about 1 eV. In later tests with the DFT code on ScAs and WSi₂, whose bands overlap by over 1 eV, it had the right signs, and missed their small coefficients by up to 7 μV/K. Our only test on a doped crystal whose bands overlap by over 0.1 eV in r²SCAN was Cu₃SbSe₄, which is really a semiconductor, and there it missed measured coefficients by up to 370 μV/K."}, "notes": ["BoltzTraP2 interpolated the bands from 379 k-points that symmetry leaves distinct, and misses further points near the edges by about 4 meV.", "Each mass is that of one parabolic band with as many electrons and the same conductivity or Seebeck coefficient. Those are of the electrons alone, and count the undoped crystal's own among them.", "The values without an axis are for grains of all orientations side by side.", "While one sign of carrier conducts, the coefficient depends on how the relaxation time changes with energy, and not on its length. The second set of values has scattering in proportion to the density of states, which in doped crystals missed measurements by more, nearly always falling short, and sometimes had the wrong sign.", "Doping only moves the Fermi level in the static crystal's bands, which is crude at 10²¹ per cm³. Phonon drag and polarons are left out, and whether the crystal can be so doped or so heated isn't calculated.", "The remaining notes are on the crystal's structure and ground state.", "r²SCAN binds trivalent Yb too weakly, by about 0.6 eV for each Yb atom beyond its usual error, and divalent YbCl₂ by 0.4, in our tests against measurement."], "caution": "Some of these results are doubtful; see the notes after them.", "structure": {"cell": {"a": 4.652, "c": 7.428}, "sites": [["Yb", "1a", 0, 0, 0], ["Cd", "2d", "1/3", "2/3", 0.3684], ["Sb", "2d", "1/3", "2/3", 0.7681]], "relaxed_in": "r²SCAN+rVV10", "starting_structure": "a calculated one from the Materials Project"}, "values": {"seebeck_coefficient_microvolt_per_K": null}, "ground_state": {"method": "r²SCAN+rVV10", "program": "dft", "energy_above_hull_meV_per_atom": 0, "magnetic_order": "none"}, "notes_on_the_results": {"notes": ["The fit to HSE06's levels misses by more than our check allows. So the figures are only a guide, and aren't counted as this crystal's values.", "The bands are r²SCAN's, corrected by a fit to HSE06's own levels at 67 k-points. Near the edges the fit misses a point that is left out of it by about 54 meV, on average.", "The bands have a gap of 0.25 eV, against an overlap of 0.18 eV in r²SCAN with spin–orbit coupling. HSE06 was made self-consistent on a thin k-mesh, which can widen a narrow gap by about 0.05 eV. HSE06 places f bands only roughly, so these results would be unreliable if the narrow f bands of Yb lay near a band edge, which this calculation doesn't tell.", "Within 0.3 eV of their bottom, the conduction bands have minima at M (3 valleys) and at a point near k = (0, 0, 0.21) (2 valleys, 0.14 eV higher). Here k is in the reciprocal axes of the conventional cell. Near the valence band's top the fit misses one of HSE06's own levels by 110 meV. Valleys with a barrier of under 15 meV between them count as one.", "If the real crystal has a gap, even HSE06 may leave it too narrow or closed, since the structure was relaxed without one, which can move the bonds that set it.", "The undoped crystal's own electrons and holes change the coefficient by 10 μV/K or more up to 10¹⁸ per cm³ at 300 K, up to 10¹⁹ at 600 K and up to 10¹⁹ at 900 K, and the second set's often at heavier doping and lower temperature too. Those values hang on the gap, and on giving electrons and holes the same relaxation time.", "The undoped values hang on the gap, and the coefficient above all on the assumption that electrons and holes have the same relaxation time. At 300, 600 and 900 K the two sets disagree even in its sign, so the bands alone don't settle it. At 300 K they hold only for a perfect crystal, since a real one's defects can outnumber so few carriers.", "The highest power factor is sought among the dopings of 10¹⁷ to 10²¹ per cm³ that give the coefficient the carriers' own sign, and leave the Fermi level within 0.5 eV of the gap. At 300 K its coefficient is under 100 μV/K in size, so the carriers' own conduction of heat would leave a poor thermoelectric.", "The remaining notes are on the crystal's structure and ground state.", "r²SCAN puts ytterbium's filled 4f states too high, which often closes a gap. In that functional the crystal's electrons nearly fill whole bands, so the real one may well be a semiconductor.", "Spin–orbit coupling takes the ground state's density of states at the Fermi level from 0.17 to 1.43 per eV per atom. So large a change may come from a sharp peak, and is then unreliable."]}, "run_times": {"this_property": ["r²SCAN single point, 2 runs (5 atoms): 6 s (75 k-points) and 15 s (756 k-points) on 4 vCPUs (AMD EPYC).", "r²SCAN single point with band energies, 2 runs (5 atoms, 450 k-points): 13 s (bands at 22 k-points) and 24 s (bands at 190 k-points) on 4 vCPUs (AMD EPYC).", "r²SCAN single point with band energies (5 atoms, 450 k-points, bands at 668 k-points): 22 s on 16 vCPUs (AMD EPYC).", "r²SCAN+SOC single point with band energies, 10 runs (5 atoms, 450 k-points): from 11 s (bands at 8 k-points) to 25 s (bands at 128 k-points) on 16 vCPUs (AMD EPYC), summing to 2.9 min.", "Gaussian-process model of a hybrid's correction to the bands, 5 runs: 1 to 3 s each on 4 vCPUs (AMD EPYC), summing to 10 s.", "HSE06+SOC single point with band energies, 4 runs (5 atoms, 36 k-points, light settings): from 4.5 min to 6.6 min (both of those: bands at 14 k-points) on 16 vCPUs (AMD EPYC), summing to 22 min.", "BoltzTraP2, band interpolation and Boltzmann transport (5 atoms, 8 bands, 379 irreducible k-points): 24 s on 4 vCPUs (AMD EPYC).", "BoltzTraP2, band interpolation and search for valleys (5 atoms, 8 bands, 379 irreducible k-points): 19 s on 4 vCPUs (AMD EPYC).", "Together these used 6.8 vCPU-hours."]}}